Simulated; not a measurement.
{"formula": "Ba2PbZrO6", "space_group": "Fm-3m", "property": "relaxed structure and formation energy", "method": {"name": "r²SCAN", "program": "dft", "known_error": "On oxides and halides in our tests, it missed measured formation enthalpies by 0.07 eV per atom and volumes by 1% on average. Its competing phases and elements may have used any of our builds. Put on one zero, their energies agreed within 0.13 meV per atom in nine of ten, but about one magnetic run in fifty ended in another state."}, "notes": ["A learned potential took the relaxation's first steps, and DFT finished it. No distortion of lower symmetry was looked for, except any that an order of spins or orbitals brings, so the crystal may be unstable against one.", "The values with spin–orbit coupling rest on a further run, with no atom moved. All the others leave it out. In our tests on four compounds of Pb, formation energies lay 0.12 eV per atom below measured enthalpies on average without the coupling, and 0.03 below with it.", "The hull is built from a list of measured and predicted phases of these elements, in the same method. Most of those were relaxed by a learned potential and then loosely by DFT, which in a few left the potential's cell as it was.", "In our tests the cohesive energies of 22 transition metals missed by 0.4 eV per atom on average, and a compound carries its elements' errors in proportion.", "Without spin–orbit coupling, which lowers free atoms of Tl, Pb, Bi and Po, the cohesive energy is too high.", "The formation energy is relative to bcc Ba, fcc Pb, ω-Zr (lower in r²SCAN than its usual form) and O₂ molecules.", "Our list of phases has no other structure of this formula, so none was compared.", "The gap in r²SCAN is typically 20 to 30% too narrow, by our tests."], "values": {"formation_energy_eV_per_atom": -2.762, "energy_above_hull_meV_per_atom": 0, "cohesive_energy_eV_per_atom": 5.73, "band_gap_eV": 2.79, "gap_is_direct": false, "least_direct_gap_eV": 2.83, "density_g_per_cm3": 7.28, "volume_Å3_per_atom": 15.26, "magnetic_order": "none", "formation_energy_with_spin_orbit_eV_per_atom": -2.738, "band_gap_with_spin_orbit_eV": 2.81, "least_direct_gap_with_spin_orbit_eV": 2.86, "dimensions_of_bonding": 3, "is_polar": false, "nearest_neighbours_Å": {"Zr–O": 2.08, "Pb–O": 2.16, "Ba–O": 3.0}, "neighbours": {"Ba": "12 O at 3.00 Å [BaO₁₂ cuboctahedron]", "Pb": "6 O at 2.16 Å [PbO₆ octahedron]", "Zr": "6 O at 2.08 Å [ZrO₆ octahedron]", "O": "1 Zr at 2.08 Å, 1 Pb at 2.16 Å (Zr–O–Pb 180°) and 4 Ba at 3.00 Å"}, "shortest_distances_of_other_pairs_Å": {"Ba–Pb": 3.67, "Ba–Zr": 3.67}, "lowest_mixture_of_other_formulas": [{"formula": "Ba3PbZr2O9", "space_group": "P-3m1", "share_of_atoms": 0.75, "formation_energy_eV_per_atom": -3.041, "structure_is_from": "Alexandria"}, {"formula": "BaPbO3", "space_group": "Imma", "share_of_atoms": 0.25, "formation_energy_eV_per_atom": -1.915, "structure_is_from": "the Materials Project"}], "energy_above_that_mixture_meV_per_atom": -3}, "structure": {"cell": {"a": 8.483}, "sites": [["Ba", "8c", 0.25, 0.25, 0.25], ["Pb", "4a", 0, 0, 0], ["Zr", "4b", 0.5, 0.5, 0.5], ["O", "24e", 0.2544, 0, 0]], "relaxed_in": "r²SCAN", "before_relaxation": {"source": "a calculated one from the Alexandria database", "space_group": "Fm-3m", "cell": {"a": 8.592}, "sites": [["Ba", "8c", 0.25, 0.25, 0.25], ["Pb", "4a", 0, 0, 0], ["Zr", "4b", 0.5, 0.5, 0.5], ["O", "24e", 0.2545, 0, 0]]}}, "notes_on_the_results": {"notes": ["Through its 12 O, Ba shares faces with 6 Ba, 4 Pb and 4 Zr, and corners with 12 Ba. Through its 6 O, Pb shares faces with 8 Ba, and corners with 6 Zr. Through its 6 O, Zr shares faces with 8 Ba, and corners with 6 Pb.", "The relaxed crystal is itself among the listed phases, one from Alexandria.", "No moments survive from a start with parallel spins.", "The band gap is indirect, from Γ to X. The least direct gap lies at X."]}, "run_times": {"relaxation_and_ground_state": ["The learned potential PET-MAD, first guess at the structure, which DFT may not use (10 atoms): 16 s on 4 vCPUs (AMD EPYC).", "r²SCAN single point, 3 runs (10 atoms): from 5 s (7×7×7 k-mesh) to 10 s (4×4×4 k-mesh) on 4 vCPUs (Intel Xeon), summing to 24 s.", "r²SCAN relaxation (10 atoms, 4×4×4 k-mesh, 5 steps): 12 s on 4 vCPUs (Intel Xeon).", "r²SCAN single point with band energies, 2 runs (10 atoms, 4×4×4 k-mesh): 11 s (bands at 15 k-points) and 15 s (bands at 33 k-points) on 4 vCPUs (Intel Xeon).", "r²SCAN+SOC single point with band energies (10 atoms, 4×4×4 k-mesh, bands at 8 k-points): 22 s on 4 vCPUs (Intel Xeon).", "Together these used 6.7 vCPU-minutes."]}}